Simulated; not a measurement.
{"formula": "YCu3Ti4O12", "space_group": "Im-3", "property": "band gap", "method": {"name": "HSE06, without phonons or spin–orbit coupling", "program": "dft", "known_error": "In our tests HSE06 and r²SCAN disagreed on which magnets are half-metals, as on Co₂MnSi and Co₂FeSi, and we have no test of one spin's gap against measurement."}, "notes": ["HSE06 exaggerates a metal's splitting of the spins, and can make a half-metal of one that really has no such gap, or no moments.", "The calculation keeps the crystal's symmetry, so it could miss a gap that needs orbitals or charges to order, or atoms to pair.", "The remaining notes are on the crystal's structure and ground state.", "r²SCAN binds monovalent Cu in oxides too weakly against divalent Cu and the metal, by about 0.1 eV for each Cu atom in our test against measurement. So it makes Cu₂O unstable against CuO and Cu, though the real one is stable.", "r²SCAN+U can choose the wrong magnetic order, or give one to a crystal that really has none."], "caution": "The crystal's structure or ground state is in some doubt; see the notes after the results.", "values": {"band_gap_eV": 0.0, "gap_of_one_spin_eV": 3.08, "sizes_of_the_largest_moments_within_atomic_spheres_μB": {"Cu": 0.56}}, "structure": {"cell": {"a": 7.413}, "sites": [["Y", "2a", 0, 0, 0], ["Cu", "6b", 0, 0.5, 0.5], ["Ti", "8c", 0.25, 0.25, 0.25], ["O", "24g", 0, 0.1763, 0.2962]], "relaxed_in": "r²SCAN+U (U = 1.4 eV on Ti)", "starting_structure": "a calculated one from the Materials Project"}, "ground_state": {"method": "r²SCAN+U", "program": "dft", "energy_above_hull_meV_per_atom": 35, "band_gap_eV": 0.0, "magnetic_order": "ferromagnetic", "kind_of_order_is_decided_in_this_method": false}, "notes_on_the_results": {"notes": ["It is a half-metal in HSE06: the majority spin has a gap of 3.08 eV, with the Fermi level about 2.7 eV above the gap's lower edge.", "In r²SCAN+U it is a half-metal too.", "The remaining notes are on the crystal's structure and ground state.", "The magnetic order is undecided, since the lowest states are too close to rank with confidence.", "The ground state's Fermi level lies about 0.3 eV above a gap of about 0.7 eV, with 1 electron between them for every 20 atoms.", "The crystal comes out as a metal with its U, which suits insulators: a U favours moments, and an order of charges or orbitals that would open a gap can be missed."]}, "run_times": {"this_property": ["HSE06 single point with band energies (20 atoms, 5×5×5 k-mesh, bands at 4 k-points, spin-polarised): 77 s on 16 vCPUs (AMD EPYC).", "HSE06 single point with band energies (20 atoms, 5×5×5 k-mesh, bands at 4 k-points, spin-polarised): 88 s on 32 vCPUs (Intel Xeon).", "PBEsol+U single point, 2 runs (20 atoms, 3×3×3 k-mesh, spin-polarised): 7 to 8 s each on 4 vCPUs (Intel Xeon).", "PBEsol+U search for the lowest filling of the orbitals (20 atoms, 3×3×3 k-mesh, spin-polarised, light settings): 9 s on 4 vCPUs (Intel Xeon).", "Together these used 69 vCPU-minutes."]}}